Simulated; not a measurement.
{"material": "amorphous Si₆₈Al₁₉Zr₁₃ oxide", "family": "optical oxide films and glasses", "design": {"base": "Si", "second": "Al", "second_percent": 19, "third": "Zr", "third_percent": 13, "fourth": null, "fourth_percent": 0}, "nominal_atomic_percent": {"Al": 6.54, "O": 65.58, "Si": 23.41, "Zr": 4.48}, "method": "One cell of this glass, which learned potentials quenched from the melt and DFT then relaxed. One cell's values scatter about the glass's. Springs kept the hot anions from pairing. So fast a quench leaves more disorder than a real glass has, and the composition may really crystallise or unmix. VASP then calculated the cells in r²SCAN+rVV10 at one k-point, without spin. A cell counts as relaxed if no force is over 0.15 eV/Å. A learned potential proposes how the ions follow a strain or a field, and directions in which it slides are pinned. That can leave one cell's modulus a fifth too high. The moduli are Voigt's averages, an upper bound. Neighbours are counted within 1.32 times the cation's usual distance to its three nearest anions, and their means are over the cations. The mean bond length averages each kind of bond's median. The formation energy is from the elements' crystals and molecules, whose runs had their own cutoff and k-meshes, with no correction. The electrons' responses are plain r²SCAN's. The spectrum is of independent electrons on a finer mesh, with the empty bands raised by HSE06's shift. Tauc's line is fitted where α is 30,000 to 200,000 per cm, and no gap is given where it ends well below the cells' lowest transitions. The index is at 633 nm, from ε∞ in a finite field, with that spectrum's dispersion.", "check_against_measurements": {"summary": "Against measurements on dense films and bulk glasses of oxides and oxynitrides, this method's mean error, and its root-mean-square error in a change, were: density 1% low and 5% (45 cases); Young's modulus 18% low and 21% (29 cases); index 1% high and 3% (34 cases); dielectric constant κ 3% low and 37% (76 cases); Tauc gap 13% low and 23% (31 cases, and 1 with no value). Over amorphous materials of all sorts, they were 1% high and 2% for 50 bond lengths, and 1% high and 13% for 53 coordination numbers. No formation energy or thermal conductivity was compared.", "properties": {"density": {"bar": "met", "least_change_taken_as_resolved": "12%"}, "Young's modulus": {"bar": "missed, with an error in a change of 21% (23% among films), against a bar of 11% and 64% for predicting no change", "least_change_taken_as_resolved": "26%"}, "refractive index": {"bar": "missed, with an error in a change of 4.1% among films, against a bar of 3.5% and 19% for predicting no change", "least_change_taken_as_resolved": "7%"}, "dielectric constant κ": {"bar": "missed, with an error in a change of 37% (45% among films), against a bar of 15% and 90% for predicting no change", "least_change_taken_as_resolved": "57%"}, "Tauc gap": {"bar": "missed, with an error in a change of 23%, against a bar of 9% and 39% for predicting no change", "least_change_taken_as_resolved": "26%"}, "mean bond length": {"bar": "missed, with an error in a change of 2.7% among films, against a bar of 2% and 22% for predicting no change", "least_change_taken_as_resolved": "4%"}, "mean coordination number": {"bar": "missed, with an error in a change of 13% (15% among films), against a bar of 10% and 69% for predicting no change", "least_change_taken_as_resolved": "17%"}}}, "atoms_in_the_cell": {"Al": 8, "O": 66, "Si": 23, "Zr": 4}, "density_g_per_cm3": 2.492, "youngs_modulus_gpa": 53.915, "mean_coordination": 4.086, "mean_bond_length_angstrom": 1.698, "formation_energy_ev_per_atom": -3.042, "static_dielectric_constant": 4.854, "refractive_index": 1.526, "tauc_gap_ev": 5.683, "bulk_modulus_gpa": 32.788, "shear_modulus_gpa": 21.989, "electronic_dielectric_constant": 2.294, "hse06_gap_between_levels_at_gamma_ev": 5.178, "failures": [], "structure_from_the_learned_potential": {"cubic_cell_side_angstrom": 11.541, "positions_angstrom": {"Al": [[1.608, 6.633, 7.365], [8.143, 6.389, 0.739], [0.779, 0.152, 7.987], [2.763, 9.628, 8.234], [3.53, 3.985, 10.397], [6.95, 3.951, 3.002], [0.015, 3.213, 5.159], [4.328, 8.176, 3.777]], "O": [[10.693, 1.686, 1.727], [6.412, 11.54, 1.988], [4.516, 7.692, 10.372], [7.55, 9.05, 5.75], [10.852, 0.976, 8.144], [2.848, 7.803, 8.303], [11.451, 7.574, 0.704], [0.81, 6.888, 3.518], [4.376, 10.072, 8.804], [4.314, 5.532, 8.696], [4.223, 2.437, 10.572], [7.86, 11.488, 4.731], [2.635, 11.014, 3.95], [7.416, 5.202, 1.835], [10.005, 2.328, 5.345], [10.018, 10.37, 5.75], [8.806, 7.844, 1.524], [7.497, 6.371, 5.998], [1.72, 9.714, 1.829], [0.998, 11.179, 5.994], [6.583, 6.975, 0.121], [5.103, 9.714, 3.411], [6.48, 2.182, 0.362], [5.347, 7.923, 5.288], [8.816, 2.328, 9.014], [11.123, 4.813, 4.667], [9.043, 9.375, 3.582], [7.562, 2.262, 2.799], [9.794, 6.87, 3.792], [3.126, 1.286, 5.766], [1.227, 10.165, 8.586], [7.389, 3.985, 4.788], [2.843, 5.7, 6.554], [3.891, 11.219, 1.611], [4.014, 5.065, 0.065], [7.665, 4.265, 7.496], [5.427, 7.83, 7.876], [5.265, 4.129, 2.779], [9.489, 5.886, 11.368], [5.377, 4.91, 6.284], [7.255, 7.459, 3.623], [0.303, 9.238, 4.18], [2.142, 1.199, 8.095], [0.752, 2.493, 3.763], [10.947, 5.332, 1.973], [0.863, 7.649, 6.184], [0.581, 5.829, 8.464], [6.576, 9.318, 10.142], [4.433, 7.016, 2.541], [3.412, 10.217, 6.476], [0.445, 5.242, 11.051], [11.209, 0.061, 3.664], [2.083, 3.96, 9.549], [6.583, 10.641, 7.868], [5.437, 9.261, 0.866], [2.787, 8.316, 4.499], [1.184, 3.049, 6.427], [6.339, 2.71, 9.196], [7.359, 1.857, 6.805], [10.666, 10.683, 0.828], [8.545, 0.678, 0.776], [1.565, 0.792, 1.946], [3.699, 3.274, 7.372], [5.834, 0.32, 10.215], [10.549, 1.259, 10.69], [11.096, 3.464, 9.259]], "Si": [[5.711, 1.926, 10.475], [5.812, 8.316, 11.17], [4.304, 7.176, 8.86], [10.964, 6.009, 0.465], [5.256, 10.422, 1.981], [7.56, 2.756, 8.139], [2.469, 11.066, 2.318], [1.272, 7.932, 4.672], [0.636, 4.639, 9.547], [11.07, 5.861, 3.498], [8.6, 10.12, 4.976], [6.925, 7.603, 5.179], [8.732, 7.844, 3.094], [10.143, 0.672, 0.578], [6.976, 4.841, 6.162], [0.305, 1.354, 2.797], [2.635, 11.336, 5.507], [5.876, 10.543, 9.336], [7.243, 1.282, 1.48], [4.02, 4.833, 7.16], [10.378, 2.025, 9.26], [2.478, 2.281, 6.959], [11.386, 10.625, 4.924]], "Zr": [[5.186, 5.596, 1.503], [5.393, 9.479, 6.823], [8.211, 1.913, 5.031], [11.401, 9.157, 1.795]]}}, "structure_relaxed_by_dft": {"cubic_cell_side_angstrom": 11.501, "positions_angstrom": {"Al": [[1.631, 6.682, 7.361], [8.093, 6.319, 0.707], [0.763, 0.177, 7.945], [2.774, 9.662, 8.208], [3.393, 3.734, 10.493], [6.936, 3.935, 3.031], [11.444, 3.194, 5.169], [4.334, 8.124, 3.765]], "O": [[10.673, 1.72, 1.713], [6.454, 11.456, 2.0], [4.48, 7.67, 10.334], [7.55, 9.008, 5.704], [10.811, 1.034, 8.087], [2.857, 7.84, 8.251], [11.39, 7.541, 0.791], [0.902, 6.719, 3.629], [4.388, 10.087, 8.776], [4.315, 5.576, 8.593], [4.106, 2.193, 10.565], [7.777, 11.443, 4.721], [2.651, 10.996, 3.909], [7.387, 5.143, 1.826], [9.936, 2.248, 5.362], [9.989, 10.334, 5.676], [8.68, 7.824, 1.444], [7.516, 6.35, 6.017], [1.716, 9.72, 1.794], [0.995, 11.144, 5.938], [6.524, 6.866, 0.088], [5.117, 9.664, 3.42], [6.369, 2.173, 0.428], [5.35, 7.861, 5.264], [8.734, 2.313, 9.015], [10.909, 4.768, 4.675], [8.984, 9.385, 3.494], [7.527, 2.246, 2.83], [9.861, 6.96, 3.669], [3.093, 1.35, 5.683], [1.223, 10.166, 8.568], [7.385, 3.976, 4.804], [2.808, 5.731, 6.489], [3.929, 11.17, 1.581], [3.997, 4.881, 0.068], [7.58, 4.26, 7.53], [5.437, 7.865, 7.837], [5.246, 4.113, 2.831], [9.48, 5.813, 11.357], [5.348, 4.922, 6.206], [7.267, 7.38, 3.612], [0.312, 9.162, 4.123], [2.149, 1.195, 8.018], [0.719, 2.483, 3.789], [10.962, 5.257, 1.99], [0.862, 7.706, 6.202], [0.641, 5.846, 8.466], [6.584, 9.222, 10.096], [4.431, 6.987, 2.505], [3.41, 10.249, 6.454], [0.492, 5.234, 11.036], [11.221, 0.013, 3.573], [2.039, 3.863, 9.522], [6.618, 10.57, 7.823], [5.465, 9.191, 0.876], [2.8, 8.311, 4.487], [1.134, 3.075, 6.423], [6.248, 2.726, 9.246], [7.238, 1.859, 6.831], [10.613, 10.689, 0.802], [8.514, 0.766, 0.736], [1.61, 0.852, 1.919], [3.67, 3.308, 7.32], [5.941, 0.278, 10.199], [10.552, 1.307, 10.636], [10.987, 3.529, 9.214]], "Si": [[5.653, 1.854, 10.487], [5.795, 8.246, 11.128], [4.304, 7.191, 8.801], [10.948, 5.967, 0.503], [5.28, 10.358, 1.982], [7.458, 2.752, 8.17], [2.495, 11.061, 2.278], [1.298, 7.881, 4.679], [0.632, 4.638, 9.52], [11.045, 5.817, 3.507], [8.562, 10.088, 4.92], [6.931, 7.554, 5.164], [8.695, 7.841, 3.014], [10.109, 0.724, 0.555], [6.949, 4.835, 6.165], [0.326, 1.369, 2.772], [2.632, 11.341, 5.461], [5.917, 10.471, 9.296], [7.21, 1.285, 1.502], [3.994, 4.868, 7.1], [10.316, 2.064, 9.213], [2.454, 2.315, 6.904], [11.368, 10.564, 4.864]], "Zr": [[5.148, 5.521, 1.496], [5.395, 9.48, 6.746], [8.122, 1.895, 5.059], [11.354, 9.186, 1.804]]}}, "run_times": ["melt and quench on the learned potential PET-MAD-S 1.6 (with VASP's single points, to correct its pressure), 6 runs (96 to 102 atoms): 2,820 to 7,006 s each on 4 vCPUs (AMD EPYC, Intel Xeon).", "r²SCAN+rVV10 relaxation in VASP, 6 runs (96 to 102 atoms): 226 to 491 s each on 16 vCPUs (AMD EPYC, Intel Xeon).", "r²SCAN response to a field in VASP, 4 runs (96 to 102 atoms): 894 to 1,378 s each on 16 vCPUs (Intel Xeon).", "r²SCAN response to a field in VASP (again, by damped steps, as the Born charges had missed their sum rule), 2 runs (99 to 102 atoms): 1,984 to 2,295 s each on 16 vCPUs (AMD EPYC).", "r²SCAN+rVV10 force constants in VASP, 4 runs (96 to 102 atoms): 463 to 914 s each on 16 vCPUs (AMD EPYC, Intel Xeon).", "r²SCAN+rVV10 elastic constants in VASP, 6 runs (96 to 102 atoms): 590 to 1,247 s each on 16 vCPUs (AMD EPYC, Intel Xeon).", "HSE06 levels in VASP, 4 runs (96 to 102 atoms): 121 to 173 s each on 16 vCPUs (AMD EPYC, Intel Xeon).", "r²SCAN optical spectrum in VASP, 4 runs (96 to 102 atoms): 507 to 1,049 s each on 16 vCPUs (AMD EPYC)."]}